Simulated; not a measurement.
{"formula": "ScNi3P2", "space_group": "C2/m", "property": "Bader charges", "method": {"name": "r²SCAN, with Bader's analysis of the density", "program": "our DFT code", "known_error": "In our tests on over 100 crystals, our DFT code's and VASP's mean charges of an element differed by 0.01 e in the median, and by about 0.3 e at most, in perchlorates, where our DFT code's match a calculation with all the electrons."}, "notes": ["Sites are numbered by element in the order of the structure's list, and are given only where an element's atoms differ by 0.05 e or more.", "A Bader charge is not an oxidation state: in a salt it's usually smaller, and in an alloy it also counts how the atoms share the space.", "Our own script averages the atoms' charges, and gives any maximum of the density on a bond between two like atoms of a non-metal or metalloid to those atoms.", "Electrons between the atoms, as in an electride, count as an atom's unless the density has a maximum there."], "values": {"mean_charges_e": {"Sc": 1.65, "Ni": -0.02, "P": -0.79}, "charges_of_unlike_sites_e": {"P1": -0.77, "P2": -0.66, "P3": -0.95}, "mean_basin_volumes_Å3": {"Sc": 10.3, "Ni": 11.1, "P": 15.6}}, "structure": {"cell": {"a": 14.643, "b": 3.593, "c": 8.923, "beta": 106.83}, "sites": [["Sc", "2a", 0, 0, 0], ["Sc", "4i", 0.1531, 0, 0.699], ["Ni", "2d", 0, 0.5, 0.5], ["Ni", "4i", 0.0426, 0, 0.3339], ["Ni", "4i", 0.2192, 0, 0.3915], ["Ni", "4i", 0.3219, 0, 0.0327], ["Ni", "4i", 0.3757, 0, 0.7962], ["P", "4i", 0.2, 0, 0.1344], ["P", "4i", 0.3614, 0, 0.5437], ["P", "4i", 0.4629, 0, 0.2126]], "relaxed_in": "r²SCAN", "starting_structure": "a calculated one from the Alexandria database"}, "ground_state": {"method": "r²SCAN", "program": "our DFT code", "energy_above_hull_meV_per_atom": 0, "magnetic_order": "none"}, "run_times": {"this_property": ["Our DFT code, r²SCAN single point with Bader charges (18 atoms, 480 k-points): 47 s on 16 vCPUs (AMD EPYC)."]}}